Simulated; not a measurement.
{"series": "Capture at the levels of V_Mg in rock-salt MgO", "what_changes": "the charge", "about": "These values are gathered from the members' own records, and the series may have further members that aren't given here. A pair of members is compared in the methods that have both. The methods disagree on it if two put it in opposite orders, each by more than any stated margin, and it's otherwise too close to tell if one is within that margin. Signs are counted likewise. A percentage is null where the mean size is within the margin. Agreement between methods doesn't show that they're right.", "quantities": [{"quantity": "the level above the valence band, in eV", "methods_and_checks": ["DFT, in supercells of 120 to 224 sites, with the screened hybrid HSE06, r²SCAN with 1/ε∞ of exact exchange (DD-r²SCAN), the middle-range hybrid HISS and plain r²SCAN. Each has its own band edges and its own curves, along the line between the two charges' minima. A small v is a vacancy. HSE06's levels passed their lab check, missing 55 measured ones, mostly in Si, Ge and GaN, by 0.13 eV on average (10% of the gap), while HISS's and r²SCAN's failed it. HSE06's differences within a host missed by 0.14 eV, nearly their own mean size, its only three in oxides were about 0.4 eV too shallow, and no gate oxide or silicon nitride was checked."], "members": [{"member": "(+3/+2)", "note": "Its own record has further notes.", "HSE06": 0.44, "DD-r²SCAN": 0.93, "HISS": 0.45, "r²SCAN": 0.22}, {"member": "(+2/+1)", "HSE06": 1.81, "DD-r²SCAN": 2.4, "r²SCAN": 1.36}, {"member": "(+1/0)", "HSE06": 3.71, "DD-r²SCAN": 4.56, "HISS": 4.18, "r²SCAN": 3.01}]}, {"quantity": "the mean of the two charges' relaxation energies, in eV", "methods_and_checks": ["DFT, in supercells of 120 to 224 sites, with the screened hybrid HSE06, r²SCAN with 1/ε∞ of exact exchange (DD-r²SCAN), the middle-range hybrid HISS and plain r²SCAN. Each has its own band edges and its own curves, along the line between the two charges' minima. A small v is a vacancy. These missed their lab check: 20 in HSE06, mostly in GaN, were too large by 0.17 eV on average (53% of their mean), as an offset and not a factor, though changes within a host were good to 28%."], "members": [{"member": "(+3/+2)", "note": "Its own record has further notes.", "HSE06": 1.11, "DD-r²SCAN": 1.21, "HISS": 1.21}, {"member": "(+2/+1)", "DD-r²SCAN": 1.38, "HISS": 1.38, "r²SCAN": 1.16}, {"member": "(+1/0)", "HSE06": 1.28, "DD-r²SCAN": 1.37, "HISS": 1.37, "r²SCAN": 1.25}]}, {"quantity": "the classical barrier to capturing an electron, in eV, where the level is in the gap and the curves give one under 2.5", "methods_and_checks": ["DFT, in supercells of 120 to 224 sites, with the screened hybrid HSE06, r²SCAN with 1/ε∞ of exact exchange (DD-r²SCAN), the middle-range hybrid HISS and plain r²SCAN. Each has its own band edges and its own curves, along the line between the two charges' minima. A small v is a vacancy. These missed their lab check: half of 16 in HSE06 were 0.12 to 2.3 eV where the measured activation energy is under 0.09, so a high one doesn't show that the real capture is slow."], "members": [{"member": "(+3/+2)", "note": "Its own record has further notes. HSE06's is over 2.5."}, {"member": "(+2/+1)", "note": "r²SCAN's rests on an extended curve."}, {"member": "(+1/0)", "note": "r²SCAN's rests on an extended curve."}]}, {"quantity": "the classical barrier to capturing a hole, in eV, where the level is in the gap and the curves give one under 2.5", "methods_and_checks": ["DFT, in supercells of 120 to 224 sites, with the screened hybrid HSE06, r²SCAN with 1/ε∞ of exact exchange (DD-r²SCAN), the middle-range hybrid HISS and plain r²SCAN. Each has its own band edges and its own curves, along the line between the two charges' minima. A small v is a vacancy. These missed their lab check: half of 16 in HSE06 were 0.12 to 2.3 eV where the measured activation energy is under 0.09, so a high one doesn't show that the real capture is slow."], "members": [{"member": "(+3/+2)", "note": "Its own record has further notes.", "DD-r²SCAN": 0.02}, {"member": "(+2/+1)", "note": "HSE06's, DD-r²SCAN's, HISS's and r²SCAN's rest on an extended curve.", "HSE06": 0.07, "HISS": 0.07, "r²SCAN": 0.01}, {"member": "(+1/0)", "note": "r²SCAN's rests on an extended curve."}]}]}